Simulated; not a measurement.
{"formula": "Rb3CoAg2H9", "space_group": "R-3m", "property": "electric field gradients and quadrupole couplings", "method": {"name": "r²SCAN", "program": "dft", "known_error": "In our tests on 74 crystals, none a known magnet or with a U, 83 quadrupole couplings lay typically 10% from the measured ones, but small ones can be far off, and in four salts with nearly degenerate d orbitals Fe's Mössbauer splittings were mostly 1.6 to 3 times too large."}, "notes": ["The gradients are for atoms at rest. Vzz is the tensor's principal value of largest size. A coupling is the size of eQVzz/h, for the isotope's tabulated quadrupole moment Q (Stone, IAEA, INDC(NDS)-0833, 2021). A site's number counts its element's sites in the structure's order.", "The gradients are those of the magnetic state, whose order, uneven filling of the orbitals or slight distortion can give a site a gradient or an asymmetry that the structure's symmetry forbids. Where it makes a site's atoms differ, the largest is given. An NQR line leaves out the hyperfine field of that order, which would split it.", "Our tests had no ²H."], "caution": "The crystal's structure or ground state is in some doubt; see the notes after the results.", "values": {"sites": {"Rb1": {"Vzz_1e21_V_per_m2": 7.65, "asymmetry": 0.0, "isotope": "87Rb", "quadrupole_coupling_size_MHz": 24.7, "highest_NQR_line_MHz": 12.3}, "Rb2": {"Vzz_1e21_V_per_m2": 1.19, "asymmetry": 0.0, "isotope": "87Rb", "quadrupole_coupling_size_MHz": 3.86, "highest_NQR_line_MHz": 1.93}, "Co": {"Vzz_1e21_V_per_m2": 2.51, "asymmetry": 0.0, "Vzz_axis": "along c", "isotope": "59Co", "quadrupole_coupling_size_MHz": 25.5, "highest_NQR_line_MHz": 5.47}, "Ag": {"Vzz_1e21_V_per_m2": -8.84, "asymmetry": 0.0}, "H1": {"Vzz_1e21_V_per_m2": 0.41, "asymmetry": 0.14, "isotope": "2H", "quadrupole_coupling_size_MHz": 0.028, "highest_NQR_line_MHz": 0.022}, "H2": {"Vzz_1e21_V_per_m2": 0.94, "asymmetry": 0.12, "isotope": "2H", "quadrupole_coupling_size_MHz": 0.065, "highest_NQR_line_MHz": 0.051}}}, "structure": {"cell": {"a": 5.869, "c": 21.473}, "sites": [["Rb", "3a", 0, 0, 0], ["Rb", "6c", 0, 0, 0.2149], ["Co", "3b", 0, 0, 0.5], ["Ag", "6c", 0, 0, 0.3776], ["H", "9e", 0.5, 0, 0], ["H", "18h", 0.1259, 0.8741, 0.5418]], "relaxed_in": "r²SCAN", "starting_structure": "a calculated one, made by putting other elements into a structure from the Materials Project or the Crystallography Open Database and relaxing it with the learned potential PET-OMat"}, "ground_state": {"method": "r²SCAN", "program": "dft", "energy_above_hull_meV_per_atom": 83, "magnetic_order": "ferromagnetic"}, "notes_on_the_results": {"notes": ["By Löwdin's projections, Co's d orbitals hold 7.94 electrons, and dxy + dx²−y² − (dxz + dyz)/2 − dz² is +0.07, with z along the axis of Vzz. These counts move charge from anions to cations, so they compare only between sites with like neighbours, and to about 0.03 electron. A positive imbalance makes Vzz more positive, but uneven p orbitals, which aren't counted, often outweigh it.", "At Rb1, Rb2, Ag, H1 and H2, a coarser mesh of k-points may change the gradient by up to a quarter, or by 0.04 × 10²¹ V/m² where it is small.", "The remaining notes are on the crystal's structure and ground state.", "DFT often gives a metal weak moments that the real one lacks, so this one's may not be real."]}, "run_times": {"this_property": ["r²SCAN single point with electric field gradients, 2 runs (15 atoms, spin-polarised): 24 s (500 k-points) and 49 s (1,323 k-points) on 16 vCPUs (Intel Xeon).", "r²SCAN single point (15 atoms, 500 k-points, spin-polarised): 29 s on 16 vCPUs (Intel Xeon).", "Together these used 27 vCPU-minutes."]}}